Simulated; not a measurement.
{"formula": "Ba2InZrS5", "space_group": "Cmc2_1", "property": "Bader charges", "method": {"name": "r²SCAN+rVV10, with Bader's analysis of the density", "program": "our DFT code", "known_error": "In our tests on over 100 crystals, our DFT code's and VASP's mean charges of an element differed by 0.01 e in the median, and by about 0.3 e at most, in perchlorates, where our DFT code's match a calculation with all the electrons."}, "notes": ["Sites are numbered by element in the order of the structure's list, and are given only where an element's atoms differ by 0.05 e or more.", "A Bader charge is not an oxidation state: in a salt it's usually smaller, and in an alloy it also counts how the atoms share the space.", "Our own script averages the atoms' charges, and gives any maximum of the density on a bond between two like atoms of a non-metal or metalloid to those atoms.", "Electrons between the atoms, as in an electride, count as an atom's unless the density has a maximum there.", "The remaining notes are on the crystal's structure and ground state.", "r²SCAN+rVV10 can give a metal moments that are too large, or that the real one lacks, and can choose the wrong order."], "values": {"mean_charges_e": {"Ba": 1.47, "In": 1.28, "Zr": 1.92, "S": -1.23}, "charges_of_unlike_sites_e": {"S1": -1.03, "S2": -1.33, "S3": -1.31, "S4": -1.31, "S5": -1.15}, "mean_basin_volumes_Å3": {"Ba": 25.6, "In": 18.0, "Zr": 14.9, "S": 29.2}}, "structure": {"cell": {"a": 4.068, "b": 17.717, "c": 12.758}, "sites": [["Ba", "4a", 0, 0.1165, 0], ["Ba", "4a", 0, 0.1408, 0.3851], ["In", "4a", 0, 0.4532, 0.2435], ["Zr", "4a", 0, 0.2146, 0.6721], ["S", "4a", 0, 0.0549, 0.6334], ["S", "4a", 0, 0.2889, 0.0424], ["S", "4a", 0, 0.3145, 0.3112], ["S", "4a", 0, 0.3537, 0.6866], ["S", "4a", 0, 0.4926, 0.9157]], "relaxed_in": "r²SCAN+rVV10", "starting_structure": "a calculated one from the Alexandria database"}, "ground_state": {"method": "r²SCAN+rVV10", "program": "our DFT code", "energy_above_hull_meV_per_atom": 87, "magnetic_order": "antiferromagnetic"}, "run_times": {"this_property": ["Our DFT code, r²SCAN+rVV10 single point with Bader charges (36 atoms, 100 k-points, spin-polarised): 5.4 min on 16 vCPUs (AMD EPYC)."]}}